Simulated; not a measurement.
{"formula": "Ru2Ge3", "space_group": "P-4c2", "property": "relaxed structure and ground state", "method": {"name": "PBE", "program": "VASP 6.6.1", "in_general": "The crystal is relaxed with density functional theory in VASP, a plane-wave PAW code, using PBE, a GGA functional, with spin. DFT starts from a learned potential's guess (PET-MAD or PET-OMat) where that lies near the starting structure, and from the starting structure too where the guess goes far. A few collinear magnetic orders are tried wherever a moment survives, and the relaxation keeps the starting symmetry unless such an order lowers it. All this is at 0 K, for perfectly ordered crystals, without zero-point energy, spin–orbit coupling, a Hubbard U or long-range dispersion forces. VASP gives the energies, forces and stresses, and our own optimiser moves the atoms and the cell, with the stress corrected for the finite cutoff."}, "values": {"volume_Å3_per_atom": 15.65, "density_g_per_cm3": 8.92, "formation_energy_eV_per_atom": -0.325, "band_gap_eV": 0.38, "least_direct_gap_eV": 0.38, "magnetic_order": "none"}, "structure": {"cell": {"a": 5.781, "c": 9.362}, "sites": [["Ru", "2a", 0, 0, 0.25], ["Ru", "2d", 0.5, 0.5, 0], ["Ru", "4i", 0, 0.5, 0.1236], ["Ge", "4e", 0.3265, 0.3265, 0.25], ["Ge", "8j", 0.1514, 0.2815, 0.915]], "relaxed_in": "PBE", "starting_structure": "a calculated one from the Materials Project", "before_relaxation": {"space_group": "P-4c2", "cell": {"a": 5.739, "c": 9.28}, "sites": [["Ru", "2a", 0, 0, 0.25], ["Ru", "2d", 0.5, 0.5, 0], ["Ru", "4i", 0, 0.5, 0.1235], ["Ge", "4e", 0.3267, 0.3267, 0.25], ["Ge", "8j", 0.1515, 0.2824, 0.9144]]}}, "notes_on_the_results": {"notes": ["Relaxed Ru₂Ge₃: space group P-4c2, 20 atoms in the primitive cell, 15.65 Å³ per atom, 8.92 g/cm³", "Neighbours: Ru1 has 6 Ge (4 at 2.41 and 2 at 2.67 Å) and 4 Ru at 3.12 Å. Ru2 has 8 Ge (4 at 2.51 and 4 at 2.74 Å) and 4 Ru at 3.11 Å. Ru3 has 8 Ge (6 at 2.44 to 2.62 and 2 at 3.13 Å) and 4 Ru (2 at 3.11 and 2 at 3.12 Å). Ge1 has 5 Ru (2 at 2.44, 1 at 2.67 and 2 at 2.74 Å) and 3 Ge (1 at 2.84 and 2 at 2.92 Å). Ge2 has 5 Ru (4 at 2.41 to 2.62 and 1 at 3.13 Å) and 4 Ge (1 at 2.92, 2 at 3.06 and 1 at 3.07 Å).", "Formation energy: −0.325 eV per atom, from hcp Ru (space group P6_3/mmc) and Ge (space group Fd-3m).", "Magnetism: no moments survive from a start with parallel spins.", "Band gap (PBE): 0.38 eV, direct, at Γ."]}, "run_times": {"this_calculation": ["VASP, PBE single point, 2 runs (20 atoms): 78 s (16 k-points, spin-polarised, light settings) and 93 s (64 k-points) on 32 vCPUs (AMD EPYC).", "The learned potential PET-OMat, finite-difference Hessian to precondition DFT's relaxation (20 atoms): 8 s on 4 vCPUs (Intel Xeon).", "VASP, PBE relaxation (20 atoms, 36 k-points, 3 steps): 3.7 min on 32 vCPUs (AMD EPYC).", "VASP, PBE single point with band energies (20 atoms, 64 k-points, bands at 75 k-points): 6.0 min on 32 vCPUs (AMD EPYC).", "Together these used 6.7 vCPU-hours."]}}